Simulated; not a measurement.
{"formula": "Ti2V2Rh", "space_group": "I4/mmm", "property": "magnetic ground state among collinear orders", "method": {"name": "r²SCAN", "program": "dft", "known_error": "On metals of V to Ni other than oxides and halides in our tests, it told rightly whether a magnet has a net moment or is an antiferromagnet in 82 of 96, made strong magnets' net moments 14% too large on average, and gave moments to 13 of 22 that have no magnetic order. Its competing phases and elements may have used any of our builds. Put on one zero, their energies agreed within 0.13 meV per atom in nine of ten, but about one magnetic run in fifty ended in another state."}, "notes": ["The moments are spins alone, and a site's is that within a sphere whose radius is about 0.4 of its atom's shortest bond.", "Plain r²SCAN's moments in the antiferromagnetic metals that we tested were about right where the measured ones are large, but 1 to 2 μB too high where those are about 2 μB or less. Plain r²SCAN also gives moments, small or large, to many metals that have no magnetic order."], "caution": "Some of these results are doubtful; see the notes after them.", "values": {"magnetic_order": "antiferromagnetic", "kind_of_order_is_decided_in_this_method": true, "net_moment_μB_per_formula_unit": 0.0, "site_moments_μB": {"Ti": [0.12, -0.12], "V": [0.82, -0.82]}, "list_of_orders": [{"order": "the ground state's order (spins opposed in half of the V–V pairs at 2.53 Å and all at 6.39 Å)", "energy_meV_per_magnetic_atom": -2.6}, {"order": "spins opposed in half of the V–V pairs at 2.53 Å and none at 6.39 Å (0.6 μB on V)", "energy_meV_per_magnetic_atom": -1.2}, {"order": "no moments", "energy_meV_per_magnetic_atom": 0}]}, "structure": {"cell": {"a": 3.074, "c": 15.405}, "sites": [["Ti", "4e", 0, 0, 0.3978], ["V", "4e", 0, 0, 0.206], ["Rh", "2a", 0, 0, 0]], "relaxed_in": "r²SCAN", "starting_structure": "a calculated one from the Alexandria database"}, "ground_state": {"method": "r²SCAN", "program": "dft", "energy_above_hull_meV_per_atom": 0}, "notes_on_the_results": {"notes": ["By their coarse meshes of k-points, the list's energies can be several meV off.", "Spins are opposed in half of the V–V pairs at 2.56 Å and in all at 3.07 Å. DFT often gives a metal weak moments that the real one lacks, so this one's may not be real.", "This is the lowest state found from 12 collinear starts. The list's distances and energies, per V, are from rougher runs with fewer k-points, on the structure relaxed from parallel spins. With the two compared states relaxed and with the full k-points, this state lies 10.2 meV per V below the state without moments.", "In its magnetic order, a distortion strains the crystal by up to 0.7%, which is averaged out in the structure that is given."]}}